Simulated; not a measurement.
{"formula": "C6H10ClNO", "space_group": "C2/c", "property": "effective masses", "method": {"name": "r²SCAN+rVV10 without spin–orbit coupling or phonons, as the bare bands' conductivity masses, averaged over each edge's carriers at 300 K", "program": "The DFT code and BoltzTraP2 26.3.1"}, "notes": ["A carrier's mass is the harmonic mean over directions.", "The distance to the next band is the least at one k-point, among the states within 0.1 eV of the edge.", "A density-of-states mass gives the effective density of states at 300 K, and can lie under the conductivity mass where a band isn't parabolic.", "Values are capped at 50 mₑ. A heavier mass is only rough, and the interpolation's noise can make it far too light.", "Coordinates of k are in the reciprocal axes of the conventional cell.", "The remaining notes are on the crystal's structure and ground state.", "In a crystal of molecules, the gap in r²SCAN+rVV10 was typically 35 to 45% narrower than by G₀W₀ in our tests."], "caution": "Some of these results are doubtful; see the notes after them.", "values": {"electron_mass_mₑ": 4.1, "electron_masses_by_direction_mₑ": {"at 7° from [101]": 3.2, "at 22° from [10−1]": 3.9, "along b": 6.3}, "electron_density_of_states_mass_mₑ": 3.4, "effective_density_of_conduction_states_at_300_K_per_cm3": 1.6e+20, "conduction_bottom_at": "zone-boundary point k = (1, 0, 0)", "distance_to_the_next_conduction_band_eV": 0.02, "hole_mass_mₑ": 4.6, "hole_masses_by_direction_mₑ": {"along b": 2.1, "at 4° from [101]": 6.0, "at 24° from [10−1]": "over 50"}, "hole_density_of_states_mass_mₑ": 7.9, "effective_density_of_valence_states_at_300_K_per_cm3": 5.5e+20, "valence_top_at": "zone-boundary point k = (1, 0, 0)", "distance_to_the_next_valence_band_eV": 0.0}, "structure": {"cell": {"a": 18.074, "b": 7.19, "c": 10.82, "beta": 102.02}, "sites": [["C", "8f", 0.0893, 0.2347, 0.3792], ["C", "8f", 0.1104, 0.0306, 0.4022], ["C", "8f", 0.1073, 0.038, 0.0342], ["C", "8f", 0.1403, 0.3742, 0.4624], ["C", "8f", 0.1471, 0.3608, 0.6046], ["C", "8f", 0.1909, 0.1942, 0.6691], ["H", "8f", 0.031, 0.2564, 0.3902], ["H", "8f", 0.0544, 0.0049, 0.56], ["H", "8f", 0.0714, 0.0543, 0.8338], ["H", "8f", 0.0899, 0.2697, 0.281], ["H", "8f", 0.1088, 0.1898, 0.0365], ["H", "8f", 0.1208, 0.5147, 0.4333], ["H", "8f", 0.1672, 0.0038, 0.3856], ["H", "8f", 0.1761, 0.483, 0.6508], ["H", "8f", 0.1981, 0.3643, 0.4464], ["H", "8f", 0.2053, 0.0802, 0.1794], ["O", "8f", 0.247, 0.2221, 0.7556], ["N", "8f", 0.1711, 0.0221, 0.6314], ["Cl", "8f", 0.0548, 0.3663, 0.6474]], "relaxed_in": "r²SCAN+rVV10", "starting_structure": "a measured one from the Crystallography Open Database"}, "ground_state": {"method": "r²SCAN+rVV10", "program": "dft", "energy_above_hull_meV_per_atom": 181, "magnetic_order": "none"}, "notes_on_the_results": {"notes": ["Holes, whose edge lies at the zone-boundary point k = (1, 0, 0): 2.13 mₑ along b, 6.02 at 4° from [101] and 53 at 24° from [10−1], with a harmonic mean of 4.59. Their density-of-states mass, with all bands and valleys, is 7.86 mₑ. At the edge's own wavevector, the next band lies 0.06 eV lower. Among the states within 0.1 eV of the edge, that vertical distance falls to zero.", "HSE06 puts the valence top at Γ, so the holes' masses may differ from these.", "The remaining notes are on the crystal's structure and ground state.", "Its volume ends 8% smaller than in the measured structure from which it began. The calculation leaves out thermal and zero-point expansion."], "on_the_method": {"known_error": "We have no test on crystals of molecules or on bands as narrow as its electrons' and holes', whose masses depend strongly on the functional, and whose real carriers often hop as small polarons."}}, "run_times": {"this_property": ["r²SCAN+rVV10 single point with band energies, 6 runs (76 atoms, 16 k-points): from 12 s (bands at 1 k-point) to 83 s (bands at 320 k-points) on 16 vCPUs (Intel Xeon), summing to 4.8 min.", "BoltzTraP2, band interpolation and Boltzmann transport (76 atoms, 12 bands, 429 irreducible k-points): 5 s on 4 vCPUs (AMD EPYC).", "Together these used 78 vCPU-minutes."]}}